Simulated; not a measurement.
{"series": "Wet etching by H₃PO₄, with 3 further water molecules: Si–F, with OH or OSiH₃ on the centre", "what_changes": "the number of OSiH₃ groups on the centre", "about": "These values are gathered from the members' own records, and the series may have further members that aren't given here. A pair of members is compared in the methods that have both. The methods disagree on it if two put it in opposite orders, each by more than any stated margin, and it's otherwise too close to tell if one is within that margin. Signs are counted likewise. A percentage is null where the mean size is within the margin. Agreement between methods doesn't show that they're right.", "quantities": [{"quantity": "the free-energy barrier at 25 °C, in kJ/mol, as the largest rise from the separate reactants, their complex or an intermediate", "methods_and_checks": ["Each cluster is a free molecule, whose name gives the bond that breaks after a dash, or as atoms 1 and 2 of its SMILES, and one step's rate isn't a film's etch rate. The functionals' values are def2-TZVPD single points by PySCF 2.15.1, in SMD water unless another continuum is named, on B3LYP-D4's structures, which a learned potential proposed, and with B3LYP-D4's vibrations. Any CCSD(T) is Psi4 1.11's DLPNO, with MP2's correction to the basis limit and ωB97M-V's solvation. The separate reactants are the cluster alone, and the etchant with its waters, each at 1 mol/L but for water, which is pure. Every method's barrier is along the path whose top is the lowest found by ωB97M-V, though it may start from a minimum beside that path, and every method's highest free energy is on that same path, which needn't be the lowest by the other methods. These calculations missed their check against measurements. ωB97M-V's barriers are 13 kJ/mol (17%) off on average for molecules in water, and order 49 of 53 clearly different pairs rightly, but its differences are about as far off as the measured ones are large. Against films' etch rates it's 27 kJ/mol (30%) off for Si, Ge and their compounds, and 44 (54%) too low for metals' oxides. It orders only 24 of 35 clear pairs of films rightly, and wrongly makes nitride faster than silica in dilute HF, and Ge slower than Si in H₂O₂."], "members": [{"member": "Si(OH)₃–F", "note": "Associative.", "ωB97M-V": 69.5, "PBE0-D3(BJ)": 64.5, "r²SCAN-D4": 57.7, "LC-ωPBE-D3(BJ)": 67.2, "ωB97M-V in C-PCM": 71.1}, {"member": "Si(OSiH₃)₃–F", "note": "Associative.", "ωB97M-V": 73.0, "PBE0-D3(BJ)": 71.3, "r²SCAN-D4": 63.3, "LC-ωPBE-D3(BJ)": 70.8, "ωB97M-V in C-PCM": 78.6}], "agreement": {"margin": 4.0, "all methods": {"on_each_member's_sign": {"agree": 2, "disagree": 0}, "on_each_pair's_order": {"agree": 0, "disagree": 0, "too_close_to_tell": 1}}, "PBE0-D3(BJ) against ωB97M-V": {"on_each_member's_sign": {"agree": 2, "disagree": 0}, "on_each_pair's_order": {"agree": 0, "disagree": 0, "too_close_to_tell": 1}, "mean_difference": -3.35, "mean_absolute_difference_as_percent_of_the_mean_size": 4.7, "mean_absolute_difference_in_changes_between_members_as_percent_of_their_mean_size": null}, "r²SCAN-D4 against ωB97M-V": {"on_each_member's_sign": {"agree": 2, "disagree": 0}, "on_each_pair's_order": {"agree": 0, "disagree": 0, "too_close_to_tell": 1}, "mean_difference": -10.8, "mean_absolute_difference_as_percent_of_the_mean_size": 15.1, "mean_absolute_difference_in_changes_between_members_as_percent_of_their_mean_size": null}, "LC-ωPBE-D3(BJ) against ωB97M-V": {"on_each_member's_sign": {"agree": 2, "disagree": 0}, "on_each_pair's_order": {"agree": 0, "disagree": 0, "too_close_to_tell": 1}, "mean_difference": -2.25, "mean_absolute_difference_as_percent_of_the_mean_size": 3.2, "mean_absolute_difference_in_changes_between_members_as_percent_of_their_mean_size": null}, "ωB97M-V in C-PCM against ωB97M-V": {"on_each_member's_sign": {"agree": 2, "disagree": 0}, "on_each_pair's_order": {"agree": 0, "disagree": 0, "too_close_to_tell": 1}, "mean_difference": 3.6, "mean_absolute_difference_as_percent_of_the_mean_size": 5.1, "mean_absolute_difference_in_changes_between_members_as_percent_of_their_mean_size": null}}}, {"quantity": "the path's highest free energy above the separate reactants at 25 °C, in kJ/mol", "methods_and_checks": ["Each cluster is a free molecule, whose name gives the bond that breaks after a dash, or as atoms 1 and 2 of its SMILES, and one step's rate isn't a film's etch rate. The functionals' values are def2-TZVPD single points by PySCF 2.15.1, in SMD water unless another continuum is named, on B3LYP-D4's structures, which a learned potential proposed, and with B3LYP-D4's vibrations. Any CCSD(T) is Psi4 1.11's DLPNO, with MP2's correction to the basis limit and ωB97M-V's solvation. The separate reactants are the cluster alone, and the etchant with its waters, each at 1 mol/L but for water, which is pure. Every method's barrier is along the path whose top is the lowest found by ωB97M-V, though it may start from a minimum beside that path, and every method's highest free energy is on that same path, which needn't be the lowest by the other methods. These calculations missed their check against measurements. ωB97M-V's barriers are 13 kJ/mol (17%) off on average for molecules in water, and order 49 of 53 clearly different pairs rightly, but its differences are about as far off as the measured ones are large. Against films' etch rates it's 27 kJ/mol (30%) off for Si, Ge and their compounds, and 44 (54%) too low for metals' oxides. It orders only 24 of 35 clear pairs of films rightly, and wrongly makes nitride faster than silica in dilute HF, and Ge slower than Si in H₂O₂."], "members": [{"member": "Si(OH)₃–F", "ωB97M-V": 69.5, "PBE0-D3(BJ)": 64.5, "r²SCAN-D4": 57.7, "LC-ωPBE-D3(BJ)": 67.2, "ωB97M-V in C-PCM": 71.1}, {"member": "Si(OSiH₃)₃–F", "ωB97M-V": 73.0, "PBE0-D3(BJ)": 71.3, "r²SCAN-D4": 63.3, "LC-ωPBE-D3(BJ)": 70.8, "ωB97M-V in C-PCM": 78.6}], "agreement": {"margin": 4.0, "all methods": {"on_each_member's_sign": {"agree": 2, "disagree": 0}, "on_each_pair's_order": {"agree": 0, "disagree": 0, "too_close_to_tell": 1}}, "PBE0-D3(BJ) against ωB97M-V": {"on_each_member's_sign": {"agree": 2, "disagree": 0}, "on_each_pair's_order": {"agree": 0, "disagree": 0, "too_close_to_tell": 1}, "mean_difference": -3.35, "mean_absolute_difference_as_percent_of_the_mean_size": 4.7, "mean_absolute_difference_in_changes_between_members_as_percent_of_their_mean_size": null}, "r²SCAN-D4 against ωB97M-V": {"on_each_member's_sign": {"agree": 2, "disagree": 0}, "on_each_pair's_order": {"agree": 0, "disagree": 0, "too_close_to_tell": 1}, "mean_difference": -10.8, "mean_absolute_difference_as_percent_of_the_mean_size": 15.1, "mean_absolute_difference_in_changes_between_members_as_percent_of_their_mean_size": null}, "LC-ωPBE-D3(BJ) against ωB97M-V": {"on_each_member's_sign": {"agree": 2, "disagree": 0}, "on_each_pair's_order": {"agree": 0, "disagree": 0, "too_close_to_tell": 1}, "mean_difference": -2.25, "mean_absolute_difference_as_percent_of_the_mean_size": 3.2, "mean_absolute_difference_in_changes_between_members_as_percent_of_their_mean_size": null}, "ωB97M-V in C-PCM against ωB97M-V": {"on_each_member's_sign": {"agree": 2, "disagree": 0}, "on_each_pair's_order": {"agree": 0, "disagree": 0, "too_close_to_tell": 1}, "mean_difference": 3.6, "mean_absolute_difference_as_percent_of_the_mean_size": 5.1, "mean_absolute_difference_in_changes_between_members_as_percent_of_their_mean_size": null}}}, {"quantity": "the free energy of the whole reaction with the neutral reagent, between separate molecules with no explicit water at 25 °C, in kJ/mol", "methods_and_checks": ["Each cluster is a free molecule, whose name gives the bond that breaks after a dash, or as atoms 1 and 2 of its SMILES, and one step's rate isn't a film's etch rate. The functionals' values are def2-TZVPD single points by PySCF 2.15.1, in SMD water unless another continuum is named, on B3LYP-D4's structures, which a learned potential proposed, and with B3LYP-D4's vibrations. Any CCSD(T) is Psi4 1.11's DLPNO, with MP2's correction to the basis limit and ωB97M-V's solvation. The separate reactants are the cluster alone, and the etchant with its waters, each at 1 mol/L but for water, which is pure.", "Against eight measured equilibria, ωB97M-V's net reactions are 28 kJ/mol (109%) too favourable for the four in which HF replaces a borate's OH, and 6 (47%) off on average for the rest.", "Against the NBS tables (Wagman et al., J. Phys. Chem. Ref. Data 11, Suppl. 2, 1982), ωB97M-V in SMD hydrates a lone HF 14 kJ/mol (43%) too weakly, and a water 4 kJ/mol (16%) too strongly, which by itself makes the side with HF too high."], "members": [{"member": "Si(OH)₃–F", "ωB97M-V": 41.6, "PBE0-D3(BJ)": 39.8, "r²SCAN-D4": 44.6, "LC-ωPBE-D3(BJ)": 38.6, "CCSD(T)": 40.9, "ωB97M-V in C-PCM": 37.4}, {"member": "Si(OSiH₃)₃–F", "ωB97M-V": 39.0, "PBE0-D3(BJ)": 37.1, "r²SCAN-D4": 43.6, "LC-ωPBE-D3(BJ)": 32.9, "CCSD(T)": 40.1, "ωB97M-V in C-PCM": 41.1}], "agreement": {"margin": 4.0, "all methods": {"on_each_member's_sign": {"agree": 2, "disagree": 0}, "on_each_pair's_order": {"agree": 0, "disagree": 0, "too_close_to_tell": 1}}, "PBE0-D3(BJ) against ωB97M-V": {"on_each_member's_sign": {"agree": 2, "disagree": 0}, "on_each_pair's_order": {"agree": 0, "disagree": 0, "too_close_to_tell": 1}, "mean_difference": -1.85, "mean_absolute_difference_as_percent_of_the_mean_size": 4.6, "mean_absolute_difference_in_changes_between_members_as_percent_of_their_mean_size": null}, "r²SCAN-D4 against ωB97M-V": {"on_each_member's_sign": {"agree": 2, "disagree": 0}, "on_each_pair's_order": {"agree": 0, "disagree": 0, "too_close_to_tell": 1}, "mean_difference": 3.8, "mean_absolute_difference_as_percent_of_the_mean_size": 9.4, "mean_absolute_difference_in_changes_between_members_as_percent_of_their_mean_size": null}, "LC-ωPBE-D3(BJ) against ωB97M-V": {"on_each_member's_sign": {"agree": 2, "disagree": 0}, "on_each_pair's_order": {"agree": 0, "disagree": 0, "too_close_to_tell": 1}, "mean_difference": -4.55, "mean_absolute_difference_as_percent_of_the_mean_size": 11.3, "mean_absolute_difference_in_changes_between_members_as_percent_of_their_mean_size": null}, "CCSD(T) against ωB97M-V": {"on_each_member's_sign": {"agree": 2, "disagree": 0}, "on_each_pair's_order": {"agree": 0, "disagree": 0, "too_close_to_tell": 1}, "mean_difference": 0.2, "mean_absolute_difference_as_percent_of_the_mean_size": 2.2, "mean_absolute_difference_in_changes_between_members_as_percent_of_their_mean_size": null}, "ωB97M-V in C-PCM against ωB97M-V": {"on_each_member's_sign": {"agree": 2, "disagree": 0}, "on_each_pair's_order": {"agree": 0, "disagree": 0, "too_close_to_tell": 1}, "mean_difference": -1.05, "mean_absolute_difference_as_percent_of_the_mean_size": 7.8, "mean_absolute_difference_in_changes_between_members_as_percent_of_their_mean_size": null}}}]}